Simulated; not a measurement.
{"material": "amorphous MgAl₂O₄", "defect": "interstitial O", "method": "These results are calculated by density functional theory, in the hybrid HSE06 unless a key names another functional. The film is modelled by 6 periodic cells, with no surface, which were chosen from 8 for a low energy and a wide gap. First the learned potential PET-MAD-S 1.6 quenched them from the melt at about 60 K/ps, with springs to keep hot anions from pairing. r²SCAN then aged each by keeping whichever of over 100 local disturbances lowered it, and r²SCAN+rVV10 relaxed it to zero stress. Plain r²SCAN then relaxed its atoms once more. Each site is a random hollow of a cell. The film only relaxes about the defect, and isn't melted or annealed with it. The search can move the defect by a bond or more, and to another place at each charge. Our plane-wave PAW DFT code relaxed each charge at fixed volume and spin, first in r²SCAN (500 eV) from distorted starts and from the neighbouring charges' structures, and then in HSE06 (450 eV) from the best of those, at the k-point (¼, ¼, ¼), with Γ too for the band edges. Spin–orbit coupling and zero-point motion are left out. Charged cells have Kumagai and Oba's correction, and vertical levels that of Gake et al., both in our own code, with the film's dielectric constants from perturbation theory in r²SCAN, at Γ in one to three of its cells.", "known_error": "In our tests, mostly on vacancies, H and main-group guests in oxides and nitrides, a site's thermodynamic level in HSE06 moved by 0.05 eV in VASP at the same structures (root mean square), by 0.2 in a cell four times as large, and by 0.2 with 60% more starts, which moved a mean of six sites by 0.1. Most hardly moved, and a few by 1 eV or more. Those starts moved HSE06's vertical levels by 0.4 eV, and formation energies in both HSE06 and r²SCAN by 0.2, apart from two sites in Si₃N₄. Where we compared them, HSE06's gaps of such cells lay from about 1.5 eV under measured ones (SiO₂ and AlN) to about 1 over (Nb₂O₅), so whether a level near an edge is in a real film's gap isn't settled.", "check_against_measurements": "In HSE06, eleven vertical levels in amorphous oxides were 0.9 eV from measured absorption, photoemission and detrapping energies (root mean square), which misses our bar of 0.6, though an absorption also has the attraction that these leave out. The error in a change was 1.2 eV, against 2.1 for predicting none. HSE06's thermodynamic levels in two silicate glasses failed against redox potentials in melts: under 80% of pairs were in order, and changes were worse than predicting none. A melt compensates each charge and these cells don't, and the errors follow the defect's charge, by about 1 eV for each unit.", "definitions": "A level is the Fermi level at which two relaxed charges are equal in energy, whatever barrier lies between them. A vertical level keeps the atoms of its first charge, and has no attraction between electron and hole. Each method's edges are its own highest filled and lowest empty levels of the same cell with nothing added. They can be tail states, and they and the film's own traps can lie on the miscoordinated atoms that a fast quench leaves. U is the level at which a charge gains an electron less that at which it loses one. It is given only at sites where every carrier is on or beside the defect, so its mean needn't be the difference of the mean levels. A carrier counts as spread if under about half of it lies in a sphere of 15 atoms' volume. So small a cell can't hold a shallow, hydrogen-like state. A state with no unpaired electron is spin-restricted. Each method has its own state of each charge, which is the lowest that it found, except that one with a spread carrier has to be 0.7 eV lower to count, and one with a carrier trapped elsewhere 0.5 eV. Charges that weren't tried can be lower, as the film itself can trap further carriers. A bond is any contact within 0.45 Å of the covalent radii's sum that no third atom bridges at over 80°. Formation energies have the Fermi level at the method's own valence edge, and exchange atoms with O₂ molecules. They leave out what the glass itself gained, where undoing the defect shows a gain. An atom's spin or share is that in its Voronoi cell.", "charges_tried": ["+1", "0", "−1", "−2"], "site": "5 of 6", "place_angstrom": [8.27, 6.7, 0.53], "the_host_cells_atoms_by_number_of_bonds_in_r2scan": {"Al": {"4": 20, "5": 8, "6": 2}, "Mg": {"4": 2, "5": 10, "6": 3}, "O": {"2": 1, "3": 31, "4": 27, "5": 1}}, "structure_before_relaxing_made_from_the_r2scan_host": {"lattice_angstrom": [[10.273, 0.013, -0.194], [0.013, 10.474, -0.125], [-0.193, -0.126, 10.671]], "positions_angstrom": {"Al1": [0.0, 4.63, 5.77], "Al2": [-0.74, 8.29, 9.81], "Al3": [2.14, 2.19, 1.51], "Al4": [6.26, 0.18, 3.02], "Al5": [10.37, 5.87, 7.88], "Al6": [6.32, 7.61, 3.11], "Al7": [8.72, 0.2, 7.76], "Al8": [4.37, 4.16, 2.86], "Al9": [6.76, 8.3, 8.39], "Al10": [1.55, 3.83, 8.98], "Al11": [5.76, 2.62, 5.35], "Al12": [2.84, 1.79, 7.32], "Al13": [0.47, 4.34, 3.22], "Al14": [10.03, 9.59, 5.13], "Al15": [5.67, 7.75, 0.19], "Al16": [7.42, 4.69, 3.81], "Al17": [0.39, 2.0, 6.72], "Al18": [4.22, 7.07, 7.0], "Al19": [1.99, 5.23, 0.73], "Al20": [8.89, 7.08, 4.88], "Al21": [1.87, 9.85, 3.3], "Al22": [3.37, 7.09, 2.07], "Al23": [8.21, 9.26, 1.19], "Al24": [4.04, 2.25, 9.88], "Al25": [7.39, 5.6, 9.56], "Al26": [3.21, 9.49, 5.88], "Al27": [6.65, 3.67, 0.79], "Al28": [2.37, 7.4, 9.91], "Al29": [8.36, 1.2, 10.35], "Al30": [5.61, 0.79, 7.33], "Mg31": [6.28, 5.41, 6.61], "Mg32": [3.41, 10.07, 0.82], "Mg33": [1.05, 0.64, 9.88], "Mg34": [7.96, 3.09, 7.39], "Mg35": [3.9, 9.6, 8.66], "Mg36": [5.98, 0.21, 10.63], "Mg37": [9.9, 3.89, 0.16], "Mg38": [1.71, 7.2, 4.77], "Mg39": [6.58, 9.02, 5.76], "Mg40": [1.33, 8.95, 7.93], "Mg41": [2.93, 4.34, 5.94], "Mg42": [3.59, 1.8, 4.21], "Mg43": [4.37, 4.91, 9.1], "Mg44": [9.98, 1.05, 2.37], "Mg45": [0.39, 7.25, 2.09], "O46": [5.7, 1.5, 4.0], "O47": [10.15, 7.26, 3.76], "O48": [1.33, 4.84, 7.26], "O49": [9.46, 6.09, 6.3], "O50": [1.82, 7.02, 0.8], "O51": [4.99, 0.96, 9.04], "O52": [2.54, 5.44, 9.72], "O53": [7.84, 9.97, 10.31], "O54": [6.24, 9.16, 3.88], "O55": [4.87, 9.74, 6.64], "O56": [8.09, 7.31, 9.12], "O57": [8.47, 1.66, 8.68], "O58": [9.7, 8.46, 0.71], "O59": [0.56, 7.33, 8.94], "O60": [0.38, 5.21, 1.72], "O61": [7.21, 9.8, 7.57], "O62": [4.3, 3.75, 4.61], "O63": [-0.16, 4.63, 9.3], "O64": [9.19, 4.47, 3.9], "O65": [2.23, 8.13, 3.03], "O66": [3.18, 5.26, 2.06], "O67": [3.04, 1.4, 0.02], "O68": [9.75, 0.51, 6.35], "O69": [9.53, 3.25, 6.27], "O70": [-0.35, 9.75, 8.82], "O71": [7.2, 2.04, 0.5], "O72": [3.58, 2.65, 2.39], "O73": [1.2, 8.77, 5.97], "O74": [5.58, 8.85, 9.58], "O75": [4.86, 6.79, 2.92], "O76": [3.26, 3.12, 8.54], "O77": [2.59, 0.02, 7.49], "O78": [5.27, 10.39, 1.46], "O79": [1.7, 3.54, 0.2], "O80": [7.38, 6.5, 4.08], "O81": [0.81, 2.7, 2.74], "O82": [6.86, 1.73, 6.55], "O83": [6.26, 4.2, 2.49], "O84": [1.39, 5.01, 4.65], "O85": [1.92, 0.38, 2.01], "O86": [6.06, 7.38, 7.02], "O87": [0.24, 10.21, 3.8], "O88": [3.47, 7.71, 5.59], "O89": [10.11, 1.62, 0.37], "O90": [4.01, 7.94, 0.6], "O91": [4.95, 3.56, 10.54], "O92": [1.08, 2.06, 8.36], "O93": [7.18, 4.68, 8.12], "O94": [6.96, 7.98, 1.43], "O95": [2.16, 9.3, 9.86], "O96": [4.42, 1.91, 6.47], "O97": [6.82, 4.07, 5.32], "O98": [4.34, 5.33, 7.08], "O99": [3.04, -0.04, 4.55], "O100": [5.75, 6.18, 9.93], "O101": [3.27, 7.72, 8.31], "O102": [1.92, 2.39, 5.91], "O103": [8.03, 0.1, 2.45], "O104": [8.56, 8.67, 5.49], "O105": [8.01, 4.65, 0.22], "O106": [8.27, 6.7, 0.53]}}, "gap_in_hse06_ev": 5.15, "gap_in_r2scan_ev": 4.05, "levels": [{"charges": "+1/0", "above_valence_edge_in_hse06_ev": 0.49, "below_conduction_edge_in_hse06_ev": 4.65, "above_valence_edge_in_r2scan_ev": -0.31}, {"charges": "0/−1", "above_valence_edge_in_hse06_ev": 2.39, "below_conduction_edge_in_hse06_ev": 2.76, "above_valence_edge_in_r2scan_ev": 1.24}, {"charges": "−1/−2", "above_valence_edge_in_hse06_ev": 1.97, "below_conduction_edge_in_hse06_ev": 3.18, "above_valence_edge_in_r2scan_ev": 1.22}, {"charges": "0/−2", "above_valence_edge_in_hse06_ev": 2.18, "below_conduction_edge_in_hse06_ev": 2.97, "above_valence_edge_in_r2scan_ev": 1.23}], "vertical_levels": [{"from_charge": "+1", "to_charge": "0", "above_valence_edge_in_hse06_ev": 2.46, "below_conduction_edge_in_hse06_ev": 2.69}, {"from_charge": "−1", "to_charge": "−2", "above_valence_edge_in_hse06_ev": 4.28, "below_conduction_edge_in_hse06_ev": 0.86}], "u_by_charge_in_hse06_ev": {"0": 1.89, "−1": -0.42}, "states_in_hse06": [{"charge": "+1", "unpaired_electrons": 1, "carriers": "on or beside the defect", "lowest_of_the_charges_tried_at_fermi_levels": "below 0.49 eV", "formation_energy_in_hse06_ev": 0.25, "formation_energy_in_r2scan_ev": 0.91, "correction_included_in_hse06_ev": 0.28, "bonds_of_the_added_O": "O at 1.30, Al at 1.87, Al at 2.10 Å", "O_atoms_that_moved_over_1.2_angstrom_and_may_have_moved_the_defect": 1, "new_bonds_between_anions": ["O63–O106 at 1.30 Å"], "atoms_with_most_spin": [{"atom": "O63", "spin": 0.48, "from_the_added_atom_angstrom": 1.3, "bonds": "O at 1.30, Al at 2.05, Mg at 2.09 Å"}, {"atom": "O106", "spin": 0.41}], "other_minima": [{"uncorrected_energy_over_this_in_hse06_ev": -0.27, "unpaired_electrons": 1, "carriers": "some trapped elsewhere in the film"}, {"uncorrected_energy_over_this_in_hse06_ev": 1.29, "unpaired_electrons": 3, "carriers": "some trapped elsewhere in the film"}], "unpaired_electrons_tried_in_either_method": [1, 3], "starts": {"HSE06": 3, "r²SCAN": 28}, "largest_force_ev_per_angstrom": 0.041, "relaxed_positions_of_atoms_that_moved_over_0.15_angstrom": {"Al5": [10.44, 6.14, 7.69], "Al10": [1.69, 3.81, 8.98], "Mg37": [9.91, 3.64, 0.6], "O48": [1.24, 4.84, 7.41], "O63": [-0.26, 4.12, 9.49], "O81": [0.67, 2.78, 2.62], "O93": [7.01, 4.61, 8.17], "O106": [9.58, 5.34, -1.75]}}, {"charge": "0", "unpaired_electrons": 0, "carriers": "on or beside the defect", "lowest_of_the_charges_tried_at_fermi_levels": "above 0.49 eV and below 2.18 eV", "formation_energy_in_hse06_ev": 0.74, "formation_energy_in_r2scan_ev": 0.61, "bonds_of_the_added_O": "O at 1.44, Al at 1.78, Al at 1.98, Mg at 2.52 Å", "O_atoms_that_moved_over_1.2_angstrom_and_may_have_moved_the_defect": 1, "new_bonds_between_anions": ["O63–O106 at 1.44 Å"], "other_minima": [{"uncorrected_energy_over_this_in_hse06_ev": 0.16, "unpaired_electrons": 0}], "unpaired_electrons_tried_in_either_method": [0, 2], "starts": {"HSE06": 3, "r²SCAN": 31}, "largest_force_ev_per_angstrom": 0.028, "relaxed_positions_of_atoms_that_moved_over_0.15_angstrom": {"Al5": [10.31, 6.01, 7.76], "Mg37": [9.95, 3.7, 0.5], "Mg43": [4.55, 4.86, 9.06], "O48": [1.22, 4.82, 7.37], "O63": [-0.05, 4.44, 9.66], "O93": [6.72, 4.54, 8.2], "O106": [9.36, 5.1, -2.02]}}, {"charge": "−1", "unpaired_electrons": 1, "carriers": "on or beside the defect", "formation_energy_in_hse06_ev": 3.13, "formation_energy_in_r2scan_ev": 1.85, "correction_included_in_hse06_ev": 0.13, "bonds_of_the_added_O": "Al at 1.78, Al at 1.83, Mg at 2.12 Å", "O_atoms_that_moved_over_1.2_angstrom_and_may_have_moved_the_defect": 1, "atoms_with_most_spin": [{"atom": "O106", "spin": 0.55}, {"atom": "O63", "spin": 0.35, "from_the_added_atom_angstrom": 2.1, "bonds": "Al at 1.84, Al at 1.86, Mg at 1.96 Å"}], "other_minima": [{"uncorrected_energy_over_this_in_hse06_ev": 0.21, "unpaired_electrons": 1}], "unpaired_electrons_tried_in_either_method": [1], "starts": {"HSE06": 2, "r²SCAN": 31}, "largest_force_ev_per_angstrom": 0.02, "relaxed_positions_of_atoms_that_moved_over_0.15_angstrom": {"Al25": [7.36, 5.44, 9.41], "Mg31": [6.07, 5.36, 6.58], "Mg34": [7.89, 3.2, 7.48], "Mg43": [4.55, 4.84, 9.04], "O49": [9.55, 6.18, 6.19], "O63": [0.22, 4.76, 9.66], "O79": [1.86, 3.47, 0.26], "O93": [6.44, 4.43, 8.21], "O98": [4.16, 5.39, 6.99], "O106": [8.95, 5.06, -2.33]}}, {"charge": "−2", "unpaired_electrons": 0, "lowest_of_the_charges_tried_at_fermi_levels": "above 2.18 eV", "formation_energy_in_hse06_ev": 5.1, "formation_energy_in_r2scan_ev": 3.07, "correction_included_in_hse06_ev": 0.71, "bonds_of_the_added_O": "Al at 1.75, Al at 1.78, Mg at 2.11, Mg at 2.51 Å", "O_atoms_that_moved_over_1.2_angstrom_and_may_have_moved_the_defect": 1, "other_minima": [{"uncorrected_energy_over_this_in_hse06_ev": 0.24, "unpaired_electrons": 0}], "unpaired_electrons_tried_in_either_method": [0], "starts": {"HSE06": 3, "r²SCAN": 15}, "largest_force_ev_per_angstrom": 0.022, "relaxed_positions_of_atoms_that_moved_over_0.15_angstrom": {"Al5": [10.08, 5.78, 8.04], "Al25": [7.27, 5.18, 9.37], "Mg31": [6.24, 5.34, 6.79], "Mg34": [7.87, 3.2, 7.43], "Mg43": [4.49, 4.79, 9.04], "O48": [1.17, 4.77, 7.37], "O49": [9.65, 6.25, 6.14], "O52": [2.7, 5.43, 9.72], "O56": [8.1, 7.55, 9.12], "O63": [0.21, 4.77, 9.7], "O79": [1.86, 3.44, 0.28], "O91": [4.85, 3.53, 10.73], "O93": [6.25, 4.11, 8.33], "O98": [4.23, 5.38, 6.99], "O105": [8.0, 4.45, 0.16], "O106": [8.6, 5.28, -2.63]}}]}